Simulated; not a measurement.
{"formula": "SiC", "space_group": "P3m1", "property": "point defect", "of": {"defect": "P on C's site", "site": ["C", "1a", 0, 0, 0.6752]}, "method": {"name": "HSE06 supercell at one k-point, with the atoms held where r²SCAN left them after a search in PBEsol, and corrected for its size", "program": "VASP 6.6.1, with our DFT code for the band gap and the permittivities, and pydefect 0.10.1 for the correction", "known_error": "Twenty donors' levels were 0.13 eV from measured ones on average, but the eight deeper than 0.1 eV were 0.3 off and the worst 1.2."}, "notes": ["Only the nearest neighbours are listed, so longer bonds may be left out.", "The remaining notes are on the crystal's structure and ground state.", "The gap in r²SCAN is typically 20 to 30% too narrow, by our tests."], "caution": "Some of these results are doubtful; see the notes after them.", "structure": {"cell": {"a": 3.078, "c": 25.182}, "sites": [["Si", "1a", 0, 0, 0], ["Si", "1a", 0, 0, 0.2001], ["Si", "1a", 0, 0, 0.4001], ["Si", "1a", 0, 0, 0.6002], ["Si", "1b", "1/3", "2/3", 0.1001], ["Si", "1b", "1/3", "2/3", 0.5002], ["Si", "1b", "1/3", "2/3", 0.8001], ["Si", "1c", "2/3", "1/3", 0.3001], ["Si", "1c", "2/3", "1/3", 0.7], ["Si", "1c", "2/3", "1/3", 0.9001], ["C", "1a", 0, 0, 0.075], ["C", "1a", 0, 0, 0.275], ["C", "1a", 0, 0, 0.4751], ["C", "1a", 0, 0, 0.6752], ["C", "1b", "1/3", "2/3", 0.1753], ["C", "1b", "1/3", "2/3", 0.5754], ["C", "1b", "1/3", "2/3", 0.8753], ["C", "1c", "2/3", "1/3", 0.3753], ["C", "1c", "2/3", "1/3", 0.775], ["C", "1c", "2/3", "1/3", 0.9751]], "relaxed_in": "r²SCAN", "starting_structure": "a measured one from the Crystallography Open Database"}, "values": {"host_band_gap_eV": 2.9, "stable_charges": [1, 0], "transition_levels": [{"charges": "+1/0", "above_valence_band_eV": 2.84, "below_conduction_band_eV": 0.07, "kind": "shallow donor"}]}, "measured": ["Measured on SiC (4H, P63mc): defect level below the conduction band 53 meV (for P, donor, hexagonal site, electrical measurements).", "Measured on SiC (6H, P63mc): defect level below the conduction band 85 meV (for P, donor, one of two levels).", "Measured on SiC (4H, P63mc): defect level below the conduction band 120 meV (for P, donor, cubic site).", "Measured on SiC (6H, P63mc): defect level below the conduction band 0.135 eV (for P, donor).", "Measured on SiC (4H, P63mc): defect level below the conduction band 53 meV (for P, 300 K, donor, hexagonal site).", "Measured on SiC (6H, P63mc): defect level below the conduction band 81.8 meV (for P, donor, one of three levels)."], "ground_state": {"method": "r²SCAN", "program": "our DFT code", "energy_above_hull_meV_per_atom": 0, "magnetic_order": "none"}, "notes_on_the_results": {"notes": ["Charges from +1 to −1 were calculated, in a supercell of 180 atoms whose images lie 9.2 Å apart. There, at one mean-value k-point, away from Γ, VASP relaxed twelve defect structures with PBEsol, and then, with r²SCAN, the best at each charge that the defect held. A relaxation stops, often at its first step in the second functional, once it is predicted to gain under 4 meV more in the first or 8 meV in the second, and that gain is counted. One that runs out of steps may have up to 50 meV left. The size correction (after Kumagai and Oba) uses a static permittivity of 9.8 to 10.3 by axis. Of three sites it is on the one that is lowest at a charge of +1, by 0.02 and 0.09 eV in PBEsol. Its other charges were started only there, and on another site its levels may differ. Of the ten sites that C has, only three were calculated.", "VASP then ran HSE06 on three of the defect's structures and on the perfect cell, with the atoms held. Those are the states that were stable in r²SCAN or might become so, and the hybrid hasn't tested any other charge. The valence-band top is the perfect cell's highest level, moved by r²SCAN's step from its k-point to the true top, and the gap of 2.9 eV is HSE06's by our DFT code.", "As the Fermi level rises through the gap, the defect's charge goes from +1 to 0. (+1/0) is shallow: no deeper state of its electron was found, and a hydrogen-like model with a calculated band mass of 0.47 free-electron masses binds it by roughly 0.065 eV. No negative state was found to be stable in the gap (though the crossing (+1/−1) lies only 0.17 eV inside the conduction band).", "Counting from the valence-band top, the study from r²SCAN's energies, in the same gap, has (+1/0) shallow, about 0.065 eV from the conduction-band bottom by a hydrogen-like model.", "At a charge of +1, it has 4 Si at 2.12 to 2.15 Å, where C had 4 Si at 1.89 Å.", "At a charge of −1 the extra electrons spread widely from each of the search's usual starting structures that settled in PBEsol, whose conduction band lies too low. So four distorted starting structures were relaxed again at a k-point where that band lies 0.38 eV higher. None gave a settled structure with those electrons localised in the gap. A DX centre isn't ruled out.", "A shallow level's depth isn't the hybrid's own, since the model takes its mass and permittivity from the study in r²SCAN. HSE06 often makes so wide a gap too narrow, by a few tenths of an eV or, in the widest, by over 2 eV, so levels may lie further from one edge or both than is given, and one just inside the true gap may be missed.", "The remaining notes are on the crystal's structure and ground state.", "Another structure of this formula is level with the crystal within the error of its estimate. The estimate rests on a stored DFT result in VASP's r²SCAN, shifted by a fit to the scale of our DFT code's r²SCAN. Only the shift depends on a structure that a learned potential relaxed."]}, "run_times": {"this_property": ["Our DFT code, r²SCAN single point (20 atoms, 64 k-points): 9 s on 4 vCPUs (AMD EPYC 7R13).", "Our DFT code, HSE06 single point (20 atoms, 64 k-points): 28 s on 16 vCPUs (AMD EPYC).", "Our DFT code, r²SCAN single point with band energies (20 atoms, 144 k-points, bands at 4 k-points): 10 s on 4 vCPUs (Intel Xeon 6975P-C).", "Our DFT code, r²SCAN DFPT Γ-point phonons, permittivity and Born charges with their ground state (20 atoms, 64 k-points, further k-points of its own for the field's response): 5 s on one H100 GPU.", "pydefect, finite-size charge corrections, 14 runs: 3 to 5 s each on 4 vCPUs, summing to 54 s.", "Its runs, timed or not, include those on the perfect crystal, and the semilocal search for the defect's structures."]}}